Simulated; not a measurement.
{"what": "The least recoil energy that knocks H₂O off a surface, as in sputtering and in the ion step of plasma atomic layer etching", "surface": "a rearranged form of amorphous SiO₂ with OH, then modified (added HF: 6 in the cell, or 4.1 per nm²)", "kick": "It's given to the group H₂O, led by its H, along the outward normal. All its atoms get the same velocity, whereas a real collision usually hits one. Of a recoil of the H alone, only 6% would be the motion of the group as a whole, so its threshold could be quite different.", "series": "Other records change the material, its ending, the modifier, its coverage, the kicked atoms or the angle.", "method": "Born–Oppenheimer molecular dynamics in plane-wave PAW DFT, with r²SCAN in VASP, a cutoff of 400 eV and no dipole correction. So these trajectories have PREC = Accurate, a tolerance of 2e-6 eV for the electrons, and steps at most two thirds as long. The cell has Γ alone, Gaussian smearing of 0.08 eV, whose free energy it follows, and the PAW files F, H, O and Si.", "search": "The kicked atoms are given one common velocity, and the rest start still, at 0 K. Velocity Verlet moves them on VASP's forces, with no thermostat and a time step that keeps each move under about 0.1 Å. As bonds stretch, the electrons are solved again from spin-polarised starts, and a lower state is taken. A trial near the threshold then goes back to about where that state became the lower. The energy that it still gains is added to the outward motion of the kicked atoms and their ligands. A trial ends once the leading atom has turned back, or has come clear, with whatever it carries, by 2.5 Å more than the covalent radii's sum and at least 4 Å, or by 0.8 Å less once it's over the whole slab and pulled by under 0.2 eV/Å. One that does neither in 1.6 ps or 1,050 steps, or that nears the slab's next image, counts as not leaving. One that is clear counts as leaving if it has energy to spare. That is its kinetic energy along the normal, less the binding that remains and the numerical drift of the total energy, of which a hot molecule, or one with atoms that weren't kicked, is charged only its rise's share. The binding comes from the slab and the fragment calculated apart, each neutral and as it stands. Kicks are tried until one that takes it off and one that doesn't lie within 6%. That assumes that a stronger kick never does less, which can fail where the atom runs into others or can take them with it. Where that seemed likely, a weaker kick was tried too.", "limits": "This is one site and one direction, and counts only the first flight. What leaves is taken to be neutral, and the electrons stay in their lowest state that was found. Their total spin is free to change, which a real flight may be too quick for, and would then cost more. There are no vibrations, which would spread the threshold, and no spin–orbit coupling, which would lower it for a heavy open-shell atom. It isn't the ion energy at which sputtering begins, since an ion passes on only part of its energy, and that has to be turned outwards.", "check_against_measurements": "Three thresholds in r²SCAN were checked against electron-beam damage. A threshold's largest part is the energy to free an atom, which was checked by 24 elements' cohesive energies, without zero-point or spin–orbit terms. In r²SCAN those are a mean of 0.36 eV (6%) off, and the differences between elements 0.51 eV (25%), of which 94% have the right sign. The three thresholds meet the marks that were set beforehand, and those differences miss theirs, of 20%. Neither check has a surface of this sort, so it's unchecked.", "slab": "F₆H₁₈O₆₀Si₂₉, over 145 Å². The slab was cut from a glass that the learned potential PET-MAD-S 1.6 quenched from the melt, and that r²SCAN+rVV10 relaxed to zero stress. Its lower part is held, and the cut bonds there are capped with H or OH. That potential chose which silanols to condense, and annealed the top, and r²SCAN+rVV10 then chose among several forms. This is one patch of 1.5 nm² of one glass, whose sites differ from each other and from other patches'. It has strained small rings, and hollows about 5 Å deep. All that, and any count in its name, describes the surface as it was first made. A further search with nothing added, on learned potentials and then in DFT, found a rearranged form, which is the start here. Its energy against the first, in eV a cell, is -1.62 in r²SCAN+rVV10, -2.00 in RPBE and -1.62 in rev-vdW-DF2. Back bonds broken: 3 Si–O. New ones: 2 Si–O. A real surface needn't have this form. The modified layer is the lowest, in r²SCAN+rVV10 in our DFT code, of those that learned potentials proposed after 7,510 trial structures. A plasma leaves a layer that is less ordered, and often thicker. Its lattice is r²SCAN+rVV10's, from our DFT code. Its free atoms were relaxed in r²SCAN in VASP, to a largest force of 0.04 eV/Å.", "threshold_in_r²SCAN": {"eV": 1.03, "between_eV": [0.982, 1.036], "found": "where the spare energy vanishes, by interpolation", "the_H_leaves_just_above_it_as": "H₂O", "ratio_to_the_frozen_removal_energy": 1.29}, "the_kicked_atoms": {"about": "In r²SCAN, before the kick. Bonds are judged by distance, up to 1.25 times the covalent radii's sum, but none is counted between a compound's cations, and only one for an H on a non-metal. Bader's charges scatter by about 0.1 e between like atoms.", "kicked_mass_Da": 18.0, "depth_of_the_H_under_the_highest_atom_Å": 0.0, "bonds_to_the_rest_Å": "none", "bonds_within_the_group_Å": {"H–O": [0.96], "O–H": [0.98]}, "nearest_contact": "O–H, at 1.71 Å. With no bond by that rule, it may still be held by its charge or by hydrogen bonds.", "Bader_charges_e": {"the_kicked_H": 0.66, "the_whole_group": 0.02}, "the_slab's_gap_on_these_k_points_eV": 6.57}, "frozen_removal_energy": {"about": "The energy to take the kicked atoms far away with every atom frozen, theirs and the slab's, as single points on the r²SCAN structure. The slab and the free atoms are each neutral, and each the lowest that a few starting spins led to. The other methods start from r²SCAN's electronic states, and only rVV10 has long-range dispersion. Nothing relaxes, so it's more than a desorption energy.", "eV": {"r²SCAN": 0.8, "r²SCAN+rVV10": 0.87, "PBEsol": 0.85, "RPBE": 0.55, "HSE06": 0.73}, "the_methods": "agree that it costs energy", "spread_eV": 0.32, "spread_%_of_r²SCAN's": 40.4, "moments_in_r²SCAN_μB": {"free H₂O": 0, "the slab that is left": 0.0}}, "trials_in_r²SCAN": [{"kick_eV": 0.982, "outcome": "H₂O comes clear, but would fall back", "after_fs": 254, "steps_calculated": 254, "highest_rise_of_the_group's_centre_Å": 4.03, "kinetic_energy_along_the_normal_eV": 0.02, "binding_that_remains_eV": 0.11, "spare_eV": -0.09, "drift_of_the_total_energy_%_of_the_kick": 0.0}, {"kick_eV": 1.036, "outcome": "H₂O leaves", "after_fs": 193, "steps_calculated": 193, "highest_rise_of_the_group's_centre_Å": 3.91, "kinetic_energy_along_the_normal_eV": 0.12, "binding_that_remains_eV": 0.11, "spare_eV": 0.01, "drift_of_the_total_energy_%_of_the_kick": 0.0}], "the_slowest_flight_that_left": {"about": "In r²SCAN, after the kick of 1.036 eV. The rise, the kinetic energy and the pull are along the normal, for the centre of mass of the kicked atoms with any ligands that hung on them, less any that have broken away. Their moment is that within the PAW spheres, which hold only part of it.", "columns": ["fs", "rise_Å", "kinetic_energy_eV", "the_cell's_potential_energy_eV", "pull_back_eV_per_Å", "moment_μB"], "rows": [[16.0, 0.52, 0.9, 0.11, 0.37, 0.0], [33.0, 1.02, 0.72, 0.26, 0.34, 0.0], [52.0, 1.52, 0.57, 0.4, 0.28, 0.0], [73.0, 2.0, 0.44, 0.47, 0.24, 0.0], [98.0, 2.51, 0.33, 0.56, 0.2, 0.0], [126.0, 3.0, 0.24, 0.63, 0.16, 0.0], [160.0, 3.5, 0.17, 0.68, 0.14, 0.0]], "hardest_pull_eV_per_Å": 0.37, "at_a_rise_of_Å": 0.64, "as_H₂O_comes_clear": {"angle_from_the_normal_deg": 40, "kinetic_energy_of_its_sideways_motion_eV": 0.08, "kinetic_energy_of_its_rotation_and_vibration_eV": 0.0, "kinetic_energy_of_the_slab_eV": 0.11, "largest_move_of_an_atom_of_the_slab_Å": 1.4}}, "tests_of_the_method": {"The frozen removal energy in r²SCAN on a shifted 2×2 mesh": {"eV": 0.8, "difference_eV": 0.0, "difference_%": 0.0}}, "structure": {"about": "In Å, with atoms counted from 0.", "cell": [[12.048, 0.0, 0.0], [-0.184, 12.041, 0.0], [0.0, 0.0, 26.2]], "symbols": ["O", "Si", "Si", "Si", "O", "Si", "O", "O", "O", "O", "O", "O", "O", "O", "O", "O", "Si", "Si", "Si", "Si", "Si", "O", "O", "O", "O", "O", "H", "H", "O", "O", "H", "H", "H", "H", "Si", "Si", "O", "O", "O", "O", "O", "Si", "O", "O", "Si", "O", "O", "O", "Si", "O", "Si", "O", "Si", "Si", "Si", "Si", "O", "O", "O", "Si", "O", "O", "O", "O", "Si", "O", "O", "O", "O", "Si", "O", "O", "O", "O", "Si", "O", "Si", "O", "Si", "Si", "O", "Si", "Si", "O", "O", "O", "Si", "O", "O", "O", "O", "O", "O", "O", "O", "H", "F", "H", "H", "F", "F", "H", "H", "F", "H", "F", "H", "F", "H", "H", "H", "H", "H"], "positions": [[8.161, 3.645, 3.092], [6.606, 3.958, 3.436], [6.571, 8.685, 3.449], [0.771, 0.764, 3.654], [7.192, 10.182, 3.744], [9.444, 3.98, 4.027], [5.076, 8.57, 4.086], [7.549, 7.546, 4.092], [5.941, 2.668, 4.148], [2.237, 0.405, 4.21], [6.488, 5.182, 4.481], [9.145, 0.083, 4.704], [11.695, 0.874, 4.784], [9.067, 5.368, 4.81], [3.884, 10.753, 4.875], [9.703, 2.679, 4.951], [7.654, 6.183, 4.968], [7.948, 10.878, 5.0], [10.2, 1.178, 5.301], [4.285, 9.267, 5.312], [3.326, 0.06, 5.346], [8.806, 9.659, 5.647], [2.968, 8.441, 5.835], [6.863, 11.426, 6.101], [5.329, 9.28, 6.562], [2.308, 11.819, 6.685], [5.891, 4.253, 2.189], [6.495, 8.504, 2.0], [0.771, 2.226, 2.933], [0.269, 11.59, 2.618], [10.634, 4.226, 3.212], [2.94, 4.14, 3.884], [1.397, 2.37, 2.221], [11.44, 11.547, 2.236], [2.917, 4.265, 5.359], [5.323, 2.526, 5.64], [4.449, 1.172, 5.646], [2.804, 5.845, 5.647], [4.326, 3.748, 5.971], [1.731, 3.45, 6.134], [7.365, 6.43, 6.536], [2.927, 7.056, 6.685], [6.52, 2.589, 6.723], [10.241, 1.069, 6.916], [9.181, 9.542, 7.236], [4.318, 7.038, 7.533], [10.66, 10.075, 7.574], [11.603, 3.197, 7.601], [1.176, 3.198, 7.648], [9.084, 8.002, 7.677], [7.016, 11.519, 7.716], [8.92, 3.141, 7.892], [5.121, 8.389, 7.929], [7.791, 7.071, 7.948], [10.316, 2.298, 7.988], [7.449, 2.457, 8.034], [1.735, 6.944, 7.767], [7.772, 0.886, 8.246], [8.094, 10.385, 8.114], [2.078, 0.192, 8.18], [1.749, 1.784, 8.225], [0.614, 11.372, 8.617], [6.554, 7.961, 8.521], [1.637, 4.424, 8.601], [11.45, 10.38, 8.955], [5.591, 11.396, 8.434], [4.24, 9.28, 8.976], [8.202, 5.992, 9.064], [3.107, 11.792, 9.161], [1.598, 5.973, 9.068], [6.669, 3.017, 9.332], [-0.124, 8.991, 9.617], [10.512, 1.716, 9.474], [10.488, 11.147, 10.019], [4.4, 10.852, 9.372], [12.28, 6.384, 9.807], [5.695, 11.891, 11.872], [9.965, 7.393, 10.477], [10.633, 0.6, 10.625], [8.979, 6.114, 10.482], [2.727, 7.936, 12.111], [6.583, 2.784, 10.928], [3.48, 6.653, 11.478], [4.8, 10.941, 10.932], [5.98, 1.324, 11.255], [9.837, -3.906, 13.722], [11.559, 7.669, 10.479], [4.49, 9.09, 13.736], [2.827, 6.209, 10.091], [7.17, 11.269, 12.083], [9.419, 0.753, 11.679], [7.211, 8.804, 12.784], [9.77, 4.786, 10.876], [8.012, 2.953, 11.669], [11.981, 7.866, 12.036], [3.304, 8.458, 12.739], [4.947, 11.966, 13.277], [9.663, 7.321, 14.239], [7.029, 8.119, 12.12], [5.608, 3.892, 11.478], [3.441, 5.441, 12.488], [7.238, 10.283, 12.314], [10.651, -3.93, 13.181], [5.008, 7.016, 11.247], [4.438, 10.039, 13.912], [7.841, 6.419, 11.566], [12.934, 7.98, 12.233], [11.986, 0.893, 11.395], [8.383, 14.173, 11.768], [9.205, 4.051, 11.205], [8.1, 8.555, 13.156], [5.43, 8.91, 13.538], [8.731, 0.051, 11.832]], "held_atoms": [0, 1, 2, 3, 4, 5, 6, 7, 8, 9, 10, 11, 12, 13, 14, 15, 16, 17, 18, 19, 20, 21, 22, 23, 24, 25, 26, 27, 28, 29, 30, 31, 32, 33], "kicked_atoms": [97, 85, 102], "direction_of_the_kick": [0, 0, 1], "moves_of_over_0.2_Å_by_the_end_of_the_trial_at_1.036_eV": {"Si 79": [-0.01, 0.16, 0.15], "O 84": [0.13, -0.16, -0.02], "O 85": [-1.02, 0.31, 3.88], "O 87": [-0.07, 0.05, 0.21], "O 89": [-0.02, -0.13, 0.2], "O 91": [0.05, 0.01, 0.95], "O 92": [-0.09, 0.14, 0.22], "O 94": [0.21, 0.02, -0.07], "H 97": [-1.33, 0.39, 3.91], "H 98": [0.43, -0.06, 1.03], "F 99": [-0.04, -0.22, 0.09], "H 101": [0.0, 0.02, 0.48], "H 102": [-0.87, 0.31, 4.48], "F 103": [0.06, -0.18, -0.12], "F 105": [0.05, 0.32, 0.17], "H 106": [0.21, 0.03, -0.12], "H 110": [-0.28, 0.17, 1.36], "H 111": [-0.06, 0.04, 0.41]}}, "run_times": ["r²SCAN relaxation in VASP (113 atoms): 1,162 s on 32 vCPUs (AMD EPYC).", "single point in VASP (r²SCAN), 6 runs (110 to 113 atoms): 55 to 498 s each on 32 vCPUs (AMD EPYC, Intel Xeon).", "single points of a free atom or molecule in VASP, in several spin states (r²SCAN), 3 runs (3 atoms): 40 to 72 s each on 16 vCPUs (AMD EPYC).", "a leg of a r²SCAN trajectory in VASP, 17 runs (113 atoms): 3,582 to 7,351 s each on 32 vCPUs (AMD EPYC, Intel Xeon).", "single points in VASP (r²SCAN, r²SCAN+rVV10, PBEsol, RPBE), 2 runs (110 to 113 atoms): 150 to 169 s each on 32 vCPUs (AMD EPYC, Intel Xeon).", "single points of a free atom or molecule in VASP, in several spin states (r²SCAN, r²SCAN+rVV10, PBEsol, RPBE) (3 atoms): 60 s on 16 vCPUs (AMD EPYC).", "r²SCAN single point in VASP, with Bader's charges by critic2 (113 atoms): 114 s on 32 vCPUs (Intel Xeon).", "single points in VASP (r²SCAN, HSE06), 2 runs (110 to 113 atoms): 379 to 501 s each on 32 vCPUs (AMD EPYC, Intel Xeon).", "single points of a free atom or molecule in VASP, in several spin states (r²SCAN, HSE06) (3 atoms): 55 s on 16 vCPUs (Intel Xeon)."]}